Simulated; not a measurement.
{"formula": "La2Pd3AgAs4", "space_group": "P-4m2", "property": "electric field gradients and quadrupole couplings", "method": {"name": "r²SCAN", "program": "dft", "known_error": "In our tests on 74 crystals, 83 quadrupole couplings of various elements lay typically 10% from the measured ones, and within 25% four times in five, though small ones can be far off."}, "notes": ["The gradients are for atoms at rest. Vzz is the tensor's principal value of largest size. A coupling is the size of eQVzz/h, for the isotope's tabulated quadrupole moment Q (Stone, IAEA, INDC(NDS)-0833, 2021). A site's number counts its element's sites in the structure's order."], "caution": "Some of these results are doubtful; see the notes after them.", "values": {"sites": {"La": {"Vzz_1e21_V_per_m2": 1.0, "asymmetry": 0.16, "isotope": "139La", "quadrupole_coupling_size_MHz": 4.97, "highest_NQR_line_MHz": 1.06}, "Pd1": {"Vzz_1e21_V_per_m2": null}, "Pd2": {"Vzz_1e21_V_per_m2": null}, "Ag": {"Vzz_1e21_V_per_m2": 0.85, "asymmetry": 0.0}, "As1": {"Vzz_1e21_V_per_m2": -11.1, "asymmetry": 0.0, "Vzz_axis": "along c", "isotope": "75As", "quadrupole_coupling_size_MHz": 83.8, "highest_NQR_line_MHz": 41.9}, "As2": {"Vzz_1e21_V_per_m2": -11.0, "asymmetry": 0.0, "Vzz_axis": "along c", "isotope": "75As", "quadrupole_coupling_size_MHz": 82.6, "highest_NQR_line_MHz": 41.3}, "As3": {"Vzz_1e21_V_per_m2": 2.49, "asymmetry": 0.36, "Vzz_axis": "along c (towards a neighbouring Pd)", "isotope": "75As", "quadrupole_coupling_size_MHz": 18.7, "highest_NQR_line_MHz": 9.55}}}, "structure": {"cell": {"a": 4.486, "c": 10.022}, "sites": [["La", "2g", 0, 0.5, 0.2559], ["Pd", "1a", 0, 0, 0], ["Pd", "2g", 0, 0.5, 0.6126], ["Ag", "1b", 0.5, 0.5, 0], ["As", "1c", 0.5, 0.5, 0.5], ["As", "1d", 0, 0, 0.5], ["As", "2g", 0, 0.5, 0.8606]], "relaxed_in": "r²SCAN", "starting_structure": "a calculated one from the Alexandria database"}, "ground_state": {"method": "r²SCAN", "program": "dft", "energy_above_hull_meV_per_atom": 34, "magnetic_order": "none"}, "notes_on_the_results": {"notes": ["In 10²¹ V/m², Vzz comes out as +0.87 (asymmetry 0.00) at Pd1 and −1.71 (asymmetry 0.31) at Pd2. That isn't given as a value, since it's what is left of large parts that cancel, on which our codes have disagreed.", "By Löwdin's projections, As1's p orbital along the axis of Vzz holds 1.31 electrons, and the two across it 1.13 each on average; As2's p orbital along the axis of Vzz holds 1.31 electrons, and the two across it 1.13 each on average; As3's p orbital along the axis of Vzz holds 1.27 electrons, and the two across it 1.31 each on average. These counts move charge from anions to cations, so they compare only between sites with like neighbours, and to about 0.03 electron. In our tests an imbalance of under 0.2 electron followed the gradient poorly.", "At La and Ag, a coarser mesh of k-points may change the gradient by up to a quarter, or by 0.04 × 10²¹ V/m² where it is small."]}, "run_times": {"this_property": ["r²SCAN single point with electric field gradients, 2 runs (10 atoms): 19 s (968 k-points) and 30 s (1,960 k-points) on 16 vCPUs (AMD EPYC).", "r²SCAN single point (10 atoms, 432 k-points): 56 s on 4 vCPUs (AMD EPYC).", "Together these used 17 vCPU-minutes."]}}